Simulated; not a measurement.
{"subject": "A step of wet etching: the Si–H bond of Si(SiH₃)₂F–H, attacked in water by H₂O₂, as an oxidant, with 3 further water molecules", "context": "The cluster is a free molecule that stands for one site of silicon, with no lattice to hold it. The etchant is met in peroxide baths. Clusters and etchants are crossed systematically, so this needn't be a workable etch, and one step's rate isn't a film's etch rate.", "cluster_smiles": "F[Si:1]([SiH3])([SiH3])[H:2]", "etchant_smiles": "[OH:3][OH:4]", "numbered_atoms": "1 is the centre, 2 leaves it, and 3 or an atom like it attacks, and parts from 4. Protons on N, O, S and halogens are free to move, so the names are of the starting forms.", "total_charge": 0, "method": {"search": "A learned potential (OrbMol-v2), with a correction for the solvent that we fitted to DFT, searched at random for the complexes, intermediates and saddles, with protons passing directly or by way of the other molecules. It kept only paths on which the named etchant breaks the named bond, though a water may bind the centre too, and which leave the cluster's other bonds whole. So an attack by another of the molecules, on another bond or on a capping group may be faster. Most of that search ran on a quicker network that we taught to copy the potential, which then refined the lowest. All structures are closed shells, so no path by way of radicals, or of the solid's own electrons and holes, was searched.", "structures_and_vibrations": "B3LYP-D4 in PySCF, in a C-PCM continuum of water with SMD's radii (but at least 2 Å for metals), then converged the lowest candidates, followed each saddle downhill to both its ends by relaxations in short steps, and gave the vibrations, by differences of its forces. Its basis is def2-SVP on H to F, and def2-TZVP on heavier atoms without the main groups' f functions, with diffuse functions on N, chalcogens and halogens. Every structure, vibration and energy here is from DFT or beyond. ", "energies": "Final energies are single points by PySCF, in the def2-TZVPD basis with density fitting, in SMD's continuum of water at 25 °C, with SMD18's radii for Br and I and at least 2 Å for each metal. Elements past Kr have def2's scalar-relativistic core potentials, and there is no other relativity, no spin–orbit coupling and no counterpoise correction. The second continuum is C-PCM, with 1.2 times the van der Waals radii (1.32 Å for H, and at least 2.4 Å for metals) and no surface tensions. The values in a vacuum are on the same structures. There most ions with two or more negative charges don't bind their last electrons, which only the basis holds in. CCSD(T) is a composite estimate of its basis limit in a vacuum, with ωB97M-V's solvation energy added: Hartree–Fock in quadruple zeta, MP2's correlation extrapolated from triple and quadruple zeta (both by PySCF), and Psi4's DLPNO-CCSD(T) less its local MP2 in triple zeta, with its normal cut-offs, but for a tight one on pairs and looser ones on triples. The bases are jun-cc-pV(n+d)Z for H, B to F and Al to Cl, cc-pwCVnZ for the d block, and aug-cc-pwCVnZ less its highest diffuse shell for the heavier p block, with core potentials from Cu on. The d block's outer cores and the heavier p block's d shells are correlated, and other cores are frozen. On 14 small reactions of ours, the local approximation was 0.014 eV (0.6% of their mean size) from canonical CCSD(T) on average, and at most 0.04 eV (3%), and bound every complex a little too weakly.", "charges_and_bond_orders": "Charges, Wiberg's bond orders (both in intrinsic atomic orbitals) and frontier levels are ωB97M-V's in SMD. Atoms are numbered by their lines in that point's own structure, and angles are in degrees.", "free_energies": "A free energy adds to each method's energy the zero-point and thermal terms of a rigid rotor and harmonic oscillator, with Grimme's free-rotor entropy for soft modes, at 1 mol/L. Each state is the lowest arrangement that was found for it, with no symmetry number or entropy of conformers, so values are for one bond. Changes of conformer and of hydrogen bonds, the moves of protons away from an intermediate's centre or within the reactants' and products' complexes, and a metal's uptake of water are all taken to be fast.", "barriers_and_rates": "The barrier is the largest rise in free energy along the path, from the separate reactants, their complex, or any intermediate that is reached before that rise's top. B3LYP-D4, with estimated thermal terms, judges which minima off the path are so reached. But where such a minimum seemed deep enough to raise the barrier, and its way in lay within about 30 kJ/mol of that top, ωB97M-V at 25 °C settles it for all methods. Every method's barrier is along the path that is lowest by ωB97M-V, which needn't be its own lowest. Rates are Eyring's, with no tunnelling or recrossing. The continuum is that of pure water at 25 °C at every temperature, which is a rough stand-in for a hot or concentrated bath, and its own entropy is counted in the energy. Bringing molecules together costs a gas's entropy here, so a barrier from the separate reactants probably grows too fast with temperature, by roughly 15 kJ/mol in 100 K, and these rates give no reliable activation energy."}, "known_errors": "These calculations missed their check against measurements, in every method. On 31 measured rates of molecules in water, ωB97M-V's barriers are 13 kJ/mol (17%) off on average, which is over a hundredfold in rate. It orders 49 of 53 clearly different pairs of molecules' rates rightly, but its differences are about as far off as the measured ones are large. Against 19 etch rates of Si, Ge and their compounds, each taken as one site's barrier, it's 27 kJ/mol (30%) off, and orders only 16 of 21 clear pairs rightly, so it doesn't predict selectivities. Its 22 activation energies are 30 kJ/mol (51%) too low on average. No molecule tested an oxidation, fluoride's attack on Si, or any bond of Si or Ge but Si–O, and nothing tested HfO₂, ZrO₂, a low-k film or any III–V compound but AlN. For Si–Si and Si–H bonds, ωB97M-V's barriers are 4 kJ/mol (5%) off on average against five etch rates of silicon, in baths with no oxidant. In our oxidations by peroxides, ωB97M-V is on average 14 kJ/mol (about 12% of the barrier) above CCSD(T) at 100 highest saddles whose O–O is over 1.7 Å, by up to 49, but on average level with it at 292 shorter ones. So a barrier with a long O–O is probably too high, and its choice between two mechanisms with unlike O–O lengths is unreliable. The products' complex is the lowest oxidised form that was found, which may lie further steps beyond the last saddle. In our own tests, three new searches in place of the one, with an earlier and less thorough way of following them up, moved 102 barriers by 4 kJ/mol (6%) on average, 13 of them by over 10, and by at most 26. Converging and vibrating the structures again in a triple-zeta basis on every atom moved 21 smaller cases' barriers by 1.2 kJ/mol (1.4%) on average, and by at most 4. The forces leave out the grid's response. Adding it, on a finer grid, moved 34 structures' free energies by 0.3 kJ/mol on average (0.4% of a typical barrier), and by at most 3.", "separate_reactants": {"about": "The zero of every level is the cluster alone at 1 mol/L, and the etchant together with its waters at 1 mol/L, each in the continuum.", "cluster": {"centre": "Si2", "centre's_charge": 0.74, "centre's_neighbours": [{"atoms": "Si2–H5", "group": "H, which leaves", "length_ang": 1.486, "bond_order": 0.92, "charge": -0.14}, {"atoms": "Si2–F1", "group": "F", "length_ang": 1.648, "bond_order": 0.59, "charge": -0.6, "hydrogen_bonds_accepted": 0, "angle_from_the_leaving_atom": 106}, {"atoms": "Si2–Si3", "group": "SiH₃", "length_ang": 2.352, "bond_order": 0.97, "charge": 0.37, "angle_from_the_leaving_atom": 111}, {"atoms": "Si2–Si4", "group": "SiH₃", "length_ang": 2.352, "bond_order": 0.97, "charge": 0.37, "angle_from_the_leaving_atom": 110}], "highest_filled_eV": -9.706, "lowest_empty_eV": 0.716}, "etchant_with_its_waters": {"molecules": "H₂O₂ + 3 H₂O", "highest_filled_eV": -10.452}}, "mechanism": "oxidation in several steps", "lowest_path_found": [{"point": "the reactants' complex", "molecules": "Si₃H₇F + H₂O₂ + 3 H₂O", "free_energy_at_25_C_kJ_per_mol": {"ωB97M-V": 20.6, "PBE0-D3(BJ)": 24.1, "r²SCAN-D4": 22.0, "LC-ωPBE-D3(BJ)": 22.8, "CCSD(T)": 29.2, "ωB97M-V in C-PCM": 22.0}, "energy_without_thermal_terms_by_ωB97M-V_kJ_per_mol": -32.2, "centre": "Si2", "centre's_charge": 0.72, "centre's_neighbours": [{"atoms": "Si2–H5", "group": "H, which leaves", "length_ang": 1.481, "bond_order": 0.92, "charge": -0.15}, {"atoms": "Si2–F1", "group": "F", "length_ang": 1.667, "bond_order": 0.55, "charge": -0.62, "hydrogen_bonds_accepted": 0, "angle_from_the_leaving_atom": 102}, {"atoms": "Si2–Si3", "group": "SiH₃", "length_ang": 2.352, "bond_order": 0.97, "charge": 0.36, "angle_from_the_leaving_atom": 113}, {"atoms": "Si2–Si4", "group": "SiH₃", "length_ang": 2.349, "bond_order": 0.97, "charge": 0.38, "angle_from_the_leaving_atom": 114}]}, {"point": "saddle 1", "what": "Between the two ends of its descents, Si2–O7 forms and H20 moves from O7 to O8.", "unstable_mode_per_cm": "396i", "that_mode_mostly_changes": ["O7–H20", "O8–H20"], "free_energy_at_25_C_kJ_per_mol": {"ωB97M-V": 35.1, "PBE0-D3(BJ)": 33.7, "r²SCAN-D4": 26.4, "LC-ωPBE-D3(BJ)": 33.3, "CCSD(T)": 50.4, "ωB97M-V in C-PCM": 43.3}, "energy_without_thermal_terms_by_ωB97M-V_kJ_per_mol": -7.7, "note": "By ωB97M-V, with the thermal terms, it lies under a neighbouring minimum, and so is no barrier from that side.", "centre": "Si2", "centre's_charge": 0.75, "centre's_neighbours": [{"atoms": "Si2–H5", "group": "H, which leaves", "length_ang": 1.484, "bond_order": 0.91, "charge": -0.17}, {"atoms": "Si2–F1", "group": "F", "length_ang": 1.75, "bond_order": 0.43, "charge": -0.67, "hydrogen_bonds_accepted": 0, "angle_from_the_leaving_atom": 94}, {"atoms": "Si2–Si3", "group": "SiH₃", "length_ang": 2.361, "bond_order": 0.94, "charge": 0.34, "angle_from_the_leaving_atom": 121}, {"atoms": "Si2–Si4", "group": "SiH₃", "length_ang": 2.355, "bond_order": 0.96, "charge": 0.34, "angle_from_the_leaving_atom": 119}, {"atoms": "Si2–O7", "group": "O(O)", "length_ang": 1.992, "bond_order": 0.36, "charge": -0.47, "hydrogen_bonds_accepted": 1, "angle_from_the_leaving_atom": 85}], "other_changing_bonds": [{"atoms": "O7–H20", "length_ang": 1.262, "bond_order": 0.37}, {"atoms": "O8–H20", "length_ang": 1.16, "bond_order": 0.47}], "other_imaginary_modes_counted_as_real_per_cm": ["35i"]}, {"point": "intermediate 1", "what": "an adduct", "molecules": "Si₃H₈O₂F⁻ + H₃O⁺ + 2 H₂O", "free_energy_at_25_C_kJ_per_mol": {"ωB97M-V": 40.2, "PBE0-D3(BJ)": 39.3, "r²SCAN-D4": 31.8, "LC-ωPBE-D3(BJ)": 39.6, "CCSD(T)": 55.8, "ωB97M-V in C-PCM": 51.3}, "energy_without_thermal_terms_by_ωB97M-V_kJ_per_mol": -8.2, "centre": "Si2", "centre's_charge": 0.77, "centre's_neighbours": [{"atoms": "Si2–H5", "group": "H, which leaves", "length_ang": 1.487, "bond_order": 0.9, "charge": -0.17}, {"atoms": "Si2–F1", "group": "F", "length_ang": 1.769, "bond_order": 0.41, "charge": -0.68, "hydrogen_bonds_accepted": 0, "angle_from_the_leaving_atom": 92}, {"atoms": "Si2–Si3", "group": "SiH₃", "length_ang": 2.364, "bond_order": 0.93, "charge": 0.33, "angle_from_the_leaving_atom": 121}, {"atoms": "Si2–Si4", "group": "SiH₃", "length_ang": 2.356, "bond_order": 0.95, "charge": 0.33, "angle_from_the_leaving_atom": 119}, {"atoms": "Si2–O7", "group": "O(O)", "length_ang": 1.922, "bond_order": 0.41, "charge": -0.5, "hydrogen_bonds_accepted": 1, "angle_from_the_leaving_atom": 88}], "imaginary_modes_counted_as_real_per_cm": ["26i"]}, {"point": "saddle 2", "what": "Between the two ends of its descents, H5–O6 forms, Si2–H5 breaks and O6–O7 breaks.", "unstable_mode_per_cm": "630i", "that_mode_mostly_changes": ["H5–O6", "O6–O7"], "free_energy_at_25_C_kJ_per_mol": {"ωB97M-V": 105.2, "PBE0-D3(BJ)": 93.0, "r²SCAN-D4": 62.1, "LC-ωPBE-D3(BJ)": 123.1, "CCSD(T)": 110.9, "ωB97M-V in C-PCM": 108.5}, "energy_without_thermal_terms_by_ωB97M-V_kJ_per_mol": 57.9, "centre": "Si2", "centre's_charge": 0.87, "centre's_neighbours": [{"atoms": "Si2–H5", "group": "H, which leaves", "length_ang": 1.562, "bond_order": 0.64, "charge": -0.09}, {"atoms": "Si2–F1", "group": "F", "length_ang": 1.718, "bond_order": 0.47, "charge": -0.65, "hydrogen_bonds_accepted": 0, "angle_from_the_leaving_atom": 91}, {"atoms": "Si2–Si3", "group": "SiH₃", "length_ang": 2.354, "bond_order": 0.94, "charge": 0.33, "angle_from_the_leaving_atom": 120}, {"atoms": "Si2–Si4", "group": "SiH₃", "length_ang": 2.355, "bond_order": 0.94, "charge": 0.32, "angle_from_the_leaving_atom": 120}, {"atoms": "Si2–O6", "group": "O(O)", "length_ang": 1.802, "bond_order": 0.52, "charge": -0.52, "hydrogen_bonds_accepted": 1, "angle_from_the_leaving_atom": 60}], "other_changing_bonds": [{"atoms": "H5–O6", "length_ang": 1.706, "bond_order": 0.21}, {"atoms": "O6–O7", "length_ang": 1.687, "bond_order": 0.67}], "other_imaginary_modes_counted_as_real_per_cm": ["64i"]}, {"point": "the products' complex", "molecules": "Si₃H₇OF + 4 H₂O", "free_energy_at_25_C_kJ_per_mol": {"ωB97M-V": -417.6, "PBE0-D3(BJ)": -416.7, "r²SCAN-D4": -419.5, "LC-ωPBE-D3(BJ)": -420.4, "CCSD(T)": -423.1, "ωB97M-V in C-PCM": -414.7}, "energy_without_thermal_terms_by_ωB97M-V_kJ_per_mol": -478.1, "centre": "Si2", "centre's_charge": 1.11, "centre's_neighbours": [{"atoms": "Si2–H5", "group": "H(O), which leaves", "length_ang": 2.311, "bond_order": 0, "charge": 0.39}, {"atoms": "Si2–F1", "group": "F", "length_ang": 1.644, "bond_order": 0.59, "charge": -0.59, "hydrogen_bonds_accepted": 0}, {"atoms": "Si2–Si3", "group": "SiH₃", "length_ang": 2.36, "bond_order": 0.93, "charge": 0.32}, {"atoms": "Si2–Si4", "group": "SiH₃", "length_ang": 2.355, "bond_order": 0.94, "charge": 0.34}, {"atoms": "Si2–O7", "group": "OH", "length_ang": 1.642, "bond_order": 0.8, "charge": -0.9, "hydrogen_bonds_accepted": 1}]}], "barrier": {"at_25_C_kJ_per_mol": {"ωB97M-V": 105.2, "PBE0-D3(BJ)": 93.0, "r²SCAN-D4": 62.1, "LC-ωPBE-D3(BJ)": 123.1, "CCSD(T)": 110.9, "ωB97M-V in C-PCM": 108.5}, "range_over_the_methods_kJ_per_mol": 61.0, "that_range_as_percent_of_ωB97M-V's_barrier": 58, "by_ωB97M-V_it_runs": "from the separate reactants to saddle 2", "its_parts_by_ωB97M-V_kJ_per_mol": {"energy_in_a_vacuum": 30.2, "the_continuum": 27.7, "zero_point_energy": -2.2, "thermal_enthalpy": 1.4, "minus_T_times_entropy": 48.1}, "the_same_rise_by_the_structures'_B3LYP-D4_kJ_per_mol": 95.2}, "rates": [{"celsius": 25, "barrier_by_ωB97M-V_kJ_per_mol": 105.2, "log10_of_the_rate_per_second_with_1_mol_per_L_of_etchant": {"ωB97M-V": -5.6, "PBE0-D3(BJ)": -3.5, "r²SCAN-D4": 1.9, "LC-ωPBE-D3(BJ)": -8.8, "CCSD(T)": -6.6, "ωB97M-V in C-PCM": -6.2}, "log10_of_the_dilute_rate_constant_from_the_separate_reactants_by_ωB97M-V_L_per_mol_s": -5.6}, {"celsius": 80, "barrier_by_ωB97M-V_kJ_per_mol": 115.0, "log10_of_the_rate_per_second_with_1_mol_per_L_of_etchant": {"ωB97M-V": -4.1, "PBE0-D3(BJ)": -2.3, "r²SCAN-D4": 2.2, "LC-ωPBE-D3(BJ)": -6.8, "CCSD(T)": -5.0, "ωB97M-V in C-PCM": -4.6}}], "net_reaction": {"about": "That bond's reaction with the neutral reagent, between separate molecules in the continuum with no explicit water, each at 1 mol/L but for water, which is pure. The path's own products may differ from these, as by taking up water. Against eight measured equilibria, ωB97M-V's net reactions are 28 kJ/mol (109%) too favourable for the four in which HF replaces a borate's OH, and 6 (47%) off on average for the rest.", "smiles": "F[SiH]([SiH3])[SiH3] + OO >> O + O[Si](F)([SiH3])[SiH3]", "free_energy_at_25_C_kJ_per_mol": {"ωB97M-V": -432.6, "PBE0-D3(BJ)": -425.4, "r²SCAN-D4": -428.9, "LC-ωPBE-D3(BJ)": -432.9, "CCSD(T)": -443.4, "ωB97M-V in C-PCM": -430.2}, "energy_without_thermal_terms_by_ωB97M-V_kJ_per_mol": -450.7}, "other_saddles_or_held_points": {"about": "These are the structures' own B3LYP-D4 energies, with no thermal terms, above the reactants' complex. None is on the paths above.", "list": [{"between": ["the reactants' complex", "the products' complex"], "is_a_saddle": true, "energy_kJ_per_mol": 92.4, "changing_bonds_ang": ["Si–H 1.55", "Si–O 1.82", "H–O 1.75", "O–O 1.66", "O–H 1.08", "O–H 1.40"]}]}, "starts_in_the_search": 8782, "series": ["Si–H, with F or SiH₃ on the centre, in which what changes is the number of SiH₃ groups on the centre", "MF–H with two M′H₃ groups, in which what changes is the elements M and M′", "Si(SiH₃)₂F–H with each etchant"], "structures_ang": {"the separate cluster": ["F -0.343 1.756 -1.430", "Si 0.253 0.349 -0.811", "Si -1.535 -1.158 -0.560", "Si 1.355 0.847 1.206", "H 1.220 -0.153 -1.822", "H -0.989 -2.445 -0.057", "H -2.519 -0.628 0.420", "H -2.216 -1.387 -1.861", "H 1.949 -0.410 1.734", "H 0.391 1.387 2.200", "H 2.435 1.843 0.982"], "the reactants' complex": ["F 0.383 -0.870 -3.665", "Si -0.137 -0.270 -2.199", "Si 1.832 0.012 -0.945", "Si -1.317 1.696 -2.712", "H -1.001 -1.364 -1.699", "O -2.076 -0.210 0.707", "O -1.118 0.644 0.061", "O 0.951 -0.726 3.187", "O -0.471 -2.311 1.388", "O 0.112 1.654 2.165", "H 3.020 -0.190 -1.819", "H 1.903 -0.968 0.169", "H 1.904 1.382 -0.376", "H -2.761 1.553 -2.393", "H -1.196 2.005 -4.165", "H -0.767 2.850 -1.956", "H -1.541 -1.017 0.923", "H 1.901 -0.882 3.070", "H 0.492 0.832 2.571", "H 0.512 -1.352 2.567", "H -0.917 -3.094 1.750", "H 0.054 -2.640 0.640", "H -0.641 1.083 0.832", "H 0.879 2.183 1.896"], "saddle 1": ["F -0.839 2.971 -1.713", "Si -0.106 1.393 -1.523", "Si -2.219 0.353 -1.694", "Si 0.760 1.945 0.596", "H 0.760 1.549 -2.718", "O 2.074 -0.476 -1.466", "O 0.626 -0.458 -1.431", "O 0.179 -1.898 0.464", "O 2.388 -1.839 1.917", "O -1.782 -0.846 1.908", "H -3.162 0.973 -0.722", "H -2.234 -1.116 -1.460", "H -2.780 0.591 -3.055", "H 1.339 3.318 0.606", "H 1.797 1.015 1.118", "H -0.355 1.949 1.590", "H 2.247 -0.810 -2.364", "H -1.740 0.124 1.924", "H -0.568 -1.503 1.006", "H 0.374 -1.202 -0.443", "H 2.624 -0.904 2.043", "H 2.284 -2.190 2.816", "H 0.998 -1.889 1.046", "H -2.664 -1.050 1.557"], "intermediate 1": ["F -0.843 2.943 -1.706", "Si -0.077 1.357 -1.538", "Si -2.210 0.351 -1.707", "Si 0.769 1.949 0.580", "H 0.771 1.577 -2.738", "O 2.070 -0.458 -1.489", "O 0.616 -0.434 -1.457", "O 0.172 -1.904 0.496", "O 2.350 -1.835 1.915", "O -1.749 -0.857 1.915", "H -3.143 0.968 -0.722", "H -2.256 -1.122 -1.492", "H -2.782 0.613 -3.059", "H 1.331 3.330 0.592", "H 1.816 1.040 1.124", "H -0.350 1.944 1.571", "H 2.245 -0.725 -2.409", "H -1.699 0.114 1.919", "H -0.583 -1.499 1.039", "H 0.342 -1.272 -0.348", "H 2.580 -0.905 2.079", "H 2.255 -2.229 2.797", "H 1.008 -1.885 1.072", "H -2.632 -1.060 1.567"], "saddle 2": ["F 2.729 1.622 1.349", "Si 1.476 0.776 0.533", "Si 2.737 0.244 -1.383", "Si -0.036 2.578 0.421", "H 1.374 -0.249 1.708", "O 0.276 -0.566 0.442", "O -0.687 -0.660 -0.940", "O -0.382 -3.178 -1.521", "O -3.033 -0.263 0.062", "O -1.752 -0.543 2.437", "H 3.726 -0.827 -1.068", "H 1.895 -0.246 -2.506", "H 3.505 1.424 -1.868", "H 0.660 3.862 0.127", "H -0.744 2.743 1.723", "H -1.074 2.374 -0.624", "H -1.635 0.255 2.976", "H -1.632 -0.512 -0.569", "H 0.343 -3.294 -2.157", "H -0.112 -3.692 -0.743", "H -2.765 -0.273 1.015", "H -3.327 0.644 -0.116", "H -0.585 -1.645 -1.161", "H -0.956 -0.575 1.863"], "the products' complex": ["F 1.425 0.302 -2.982", "Si 0.903 -0.133 -1.485", "Si -1.261 -1.022 -1.794", "Si 2.492 -1.634 -0.608", "H 0.067 1.782 -0.497", "O -2.568 0.851 1.367", "O 0.906 1.219 -0.553", "O -0.555 -0.745 2.318", "O 1.535 1.029 2.140", "O -1.303 2.578 -0.284", "H -1.211 -2.065 -2.853", "H -1.729 -1.647 -0.531", "H -2.220 0.036 -2.203", "H 2.730 -2.741 -1.570", "H 3.777 -0.938 -0.335", "H 1.966 -2.202 0.660", "H -1.799 2.650 -1.114", "H -3.213 0.287 0.914", "H -1.866 0.231 1.692", "H -0.355 -1.474 1.710", "H 2.429 0.675 2.256", "H 0.247 -0.167 2.295", "H 1.436 1.168 1.171", "H -1.832 1.959 0.287"]}, "run_times": ["search by a learned potential (OrbMol-v2) plus a model of solvation (24 atoms): 647 s on 32 vCPUs (AMD EPYC).", "convergence of saddles, with the descents to their ends, by B3LYP-D4 in C-PCM water, in PySCF, 3 runs (24 atoms): 538 to 974 s each on 8 vCPUs (AMD EPYC).", "relaxation of the lowest candidates by B3LYP-D4 in C-PCM water, in PySCF, 4 runs (24 atoms): 157 to 419 s each on 8 vCPUs (AMD EPYC, Intel Xeon).", "vibrations by B3LYP-D4 in C-PCM water, in PySCF, 5 runs (24 atoms): 505 to 717 s each on 16 vCPUs (AMD EPYC, Intel Xeon).", "def2-TZVPD single points in PySCF, in four functionals in SMD water, and in ωB97M-V also in C-PCM and a vacuum, 13 runs (3 to 24 atoms): 18 to 828 s each on 4 vCPUs (AMD EPYC, Intel Xeon).", "search by a learned potential (OrbMol-v2) plus a model of solvation, 4 runs (11 to 13 atoms): 21 to 167 s each on 16 vCPUs (AMD EPYC, Intel Xeon).", "relaxation of the lowest candidates by B3LYP-D4 in C-PCM water, in PySCF, 5 runs (3 to 13 atoms): 17 to 141 s each on 4 vCPUs (AMD EPYC).", "vibrations by B3LYP-D4 in C-PCM water, in PySCF, 5 runs (3 to 13 atoms): 7 to 212 s each on 4 vCPUs (AMD EPYC, Intel Xeon).", "search by a learned potential (OrbMol-v2) plus a model of solvation, 2 runs (3 to 4 atoms): 10 to 60 s each on 4 vCPUs (AMD EPYC)."]}